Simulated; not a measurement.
{"formula": "Sc4C2AsS", "space_group": "P-6m2", "property": "plasma frequency and Fermi velocity", "method": {"name": "r²SCAN", "program": "The DFT code and BoltzTraP2 26.3.1", "known_error": "In our tests on 28 metals, its plasma frequencies missed the measured ones by 13% in the median and were mostly too high, most of all in the magnets Fe and FeSn, at 1.7 and 2.6 times the measured."}, "notes": ["BoltzTraP2 interpolated the bands from 840 irreducible k-points. The sums over the Fermi surface are at 300 K, without spin–orbit coupling. The plasma frequency is Drude's, unscreened. All electrons are taken to have one mean free path λ, which isn't calculated. Correlations that make electrons heavier are left out."], "values": {"plasma_frequency_eV": 3.63, "rms_fermi_velocity_1e5_m_per_s": 8.23, "resistivity_times_mean_free_path_1e-16_ohm_m2": 31.1, "lowest_plasma_frequency_eV": 0.25, "highest_plasma_frequency_eV": 4.44, "resistivity_times_mean_free_path_along_best_axis_1e-16_ohm_m2": 20.8, "resistivity_times_mean_free_path_along_worst_axis_1e-16_ohm_m2": null}, "structure": {"cell": {"a": 3.419, "c": 12.506}, "sites": [["Sc", "2g", 0, 0, 0.3589], ["Sc", "2h", "1/3", "2/3", 0.163], ["C", "2i", "2/3", "1/3", 0.2604], ["As", "1a", 0, 0, 0], ["S", "1d", "1/3", "2/3", 0.5]], "relaxed_in": "r²SCAN", "starting_structure": "a calculated one from the Open Quantum Materials Database"}, "ground_state": {"method": "r²SCAN", "program": "dft", "energy_above_hull_meV_per_atom": 64, "magnetic_order": "none"}, "notes_on_the_results": {"notes": ["The plasma frequency is 4.44 eV in the ab plane and 0.25 along c, with a root mean square of 3.63. On their own k-mesh, these sums have 0.12 states per eV and atom at the Fermi level.", "The resistivity times λ is 20.8 × 10⁻¹⁶ Ω m² in the ab plane and 5300 along c, with a harmonic mean of 31.1. A product of over 999 isn't given as a value, since it is only rough, and the k-mesh's noise can make it far too low."]}, "run_times": {"this_property": ["r²SCAN single point with band energies, 2 runs (8 atoms, 576 k-points): 19 s (bands at 72 k-points) and 22 s (bands at 160 k-points) on 4 vCPUs (AMD EPYC).", "r²SCAN single point with band energies, 5 runs (8 atoms, 576 k-points): from 11 s (bands at 320 k-points) to 18 s (bands at 840 k-points) on 16 vCPUs (AMD EPYC), summing to 66 s.", "BoltzTraP2, band interpolation and Boltzmann transport, 4 runs (8 atoms): from 7 s (6 bands, 72 irreducible k-points) to 12 s (6 bands, 840 irreducible k-points) on 4 vCPUs (AMD EPYC), summing to 34 s.", "Together these used 23 vCPU-minutes."]}}